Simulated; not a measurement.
{"formula": "Gd2Si2O7", "space_group": "P4_12_12", "property": "magnetic ground state among collinear orders", "method": {"name": "r²SCAN", "program": "dft", "known_error": "On compounds whose moments are Gd's in our tests, it told rightly whether a magnet has a net moment or is an antiferromagnet in 74 of 88, and gave a net moment to 14 of the 68 antiferromagnets. Its competing phases and elements may have used any of our builds. Put on one zero, their energies agreed within 0.13 meV per atom in nine of ten, but about one magnetic run in fifty ended in another state."}, "notes": ["The moments are spins alone, and a site's is that within a sphere whose radius is about 0.4 of its atom's shortest bond.", "The gap in r²SCAN is typically 20 to 30% too narrow, by our tests."], "caution": "Some of these results are doubtful; see the notes after them.", "values": {"magnetic_order": "antiferromagnetic", "kind_of_order_is_decided_in_this_method": false, "net_moment_μB_per_formula_unit": 0.0, "site_moments_μB": {"Gd": [6.84, -6.84]}, "list_of_orders": [{"order": "the ground state's order (spins opposed in 2/3 of the Gd–Gd pairs at 3.58 Å, all at 3.79 Å and none at 6.66 Å)", "energy_meV_per_magnetic_atom": -2.0}, {"order": "spins opposed in 7/12 of the Gd–Gd pairs at 3.58 Å, 3/4 at 3.79 Å and 1/4 at 6.66 Å", "energy_meV_per_magnetic_atom": -1.5}, {"order": "spins opposed in all of the Gd–Gd pairs at 3.58 Å, none at 3.79 Å and none at 6.66 Å", "energy_meV_per_magnetic_atom": -1.5}, {"order": "spins opposed in 2/3 of the Gd–Gd pairs at 3.58 Å, half at 3.79 Å and half at 6.66 Å", "energy_meV_per_magnetic_atom": -1.4}, {"order": "parallel spins", "energy_meV_per_magnetic_atom": 0}]}, "structure": {"cell": {"a": 6.729, "c": 12.237}, "sites": [["Gd", "8b", 0.1208, 0.3471, 0.1169], ["Si", "8b", 0.0966, 0.1561, 0.6252], ["O", "4a", 0.8152, 0.8152, 0], ["O", "8b", 0.0211, 0.0661, 0.8784], ["O", "8b", 0.0497, 0.6653, 0.1731], ["O", "8b", 0.1385, 0.2957, 0.3007]], "relaxed_in": "r²SCAN", "starting_structure": "a calculated one from the Open Quantum Materials Database"}, "ground_state": {"method": "r²SCAN", "program": "dft", "energy_above_hull_meV_per_atom": 12}, "notes_on_the_results": {"notes": ["By their coarse meshes of k-points, the list's energies can be several meV off.", "The crystal lies 12 meV per atom above another structure of this formula, a measured one (COD 8103805) in space group P-1.", "The magnetic order is undecided, since the lowest states are too close to rank with confidence. One of them has a net moment of 3.5 μB per formula unit, and the values are for another. Spins are opposed in 2/3 of the Gd–Gd pairs at 3.58 Å and in all at 3.79 Å.", "This is the lowest state found from 30 collinear starts. The list's distances and energies, per Gd, are from rougher runs with fewer k-points, on the structure relaxed from parallel spins. With the full k-points, and relaxed only where that promised a gain, this state lies 2.0 meV per Gd below parallel spins. Relaxing this order promised next to no gain, so its structure is the one to which the parallel start relaxed. The list leaves out further states, from −1.3 up."]}}